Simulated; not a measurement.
{"formula": "Ge", "crystal": "Ge", "space_group": "Fd-3m", "property": "how much a point defect lowers the lattice thermal conductivity", "of": {"defect": "O on Ge's site", "site": "8a (0.125, 0.125, 0.125)", "charge": -1, "unpaired_electrons": 1, "guest's_distance_from_that_site_in_r²SCAN_Å": 1.06, "masses_amu": {"O": 16.0, "Ge": 72.6}, "1e20_per_cm3_as_percent_of_the_atoms": 0.23}, "series": ["Defects on Ge's site in Ge, at a charge of −1, as scatterers of heat", "O on Ge's site in Ge, at each charge, as a scatterer of heat", "O on Ge's site in different crystals, at a charge of −1, as a scatterer of heat"], "method": {"programs": "VASP 6.6.1 for the forces, phono3py 4.13 for three-phonon scattering and the Boltzmann equation, FourPhonon 1.3 for four-phonon scattering, and our own scripts for the sum over the three lowest branches, isotope scattering (by Tamura's formula), relaxations, force constants and T-matrix", "steps": ["The defect's spin and starting structure were taken from a separate search of ours in VASP, among several structures.", "It was relaxed in r²SCAN in supercells of 64 and 216 sites, and from r²SCAN's structure in HSE06 and in PBEsol in 64, each at that method's own lattice constants, in a uniform background charge, with its spin held. Since one k-point can distort a defect in the small supercell, r²SCAN relaxed it there with 4 symmetric ones, and the force that one alone then leaves was taken out of the other two methods' relaxations. Its distances and stretching constants are given for the large supercell in r²SCAN, and for the small one in the other two. ", "In each of those, force constants were calculated for the guest and its first neighbours, and for any far-moved or spin-bearing atoms and their neighbours, by moves of ±0.02 Å, with symmetry used for equivalent atoms. In r²SCAN's small supercell that was done for the nearest 19 atoms, out to about the second neighbours, and every method takes the outer ones' part from there. HSE06 and PBEsol take the change from the small supercell to the large one from r²SCAN. Further out, to about 11 Å, the change in the force constants comes from the defect's strain and the pure crystal's third-order constants.", "Each phonon's rate of scattering is the T-matrix's, which holds to all orders for one defect in an endless crystal (after Mingo and others, 2010). It's averaged over the defect's orientations, multiplied by the concentration, and added to the phonon's other rates. A rate that is given for a frequency is a weighted mean over the phonons within about 12% of it, each scaled to it as the fourth power (or within about 20% and as the square, for the pure crystal's). So near a sharp resonance it can be far from the rate at that very frequency. Mass and bonds interfere, so their separate parts don't add up to the whole. A resonance here is a frequency at which one scattering channel's phase shift rises through an odd multiple of π/2, where that channel scatters as strongly as it can. It may be sharp or very broad, and is counted only if the shift goes on by at least 0.1π before it falls back. The shifts are found with the crystal's spectrum smoothed over about 0.2% of its highest frequency, so a resonance that needs a sharper feature of that spectrum, such as a flat band's edge, isn't counted. In 200 tests on coarser grids of frequencies and wavevectors, 96% gave the same result within 3%. In the others the lowest resonance moved by up to 60%, or was found on only one grid.", "The pure crystal was relaxed in each method, at 0 K and with no thermal expansion. HSE06's was relaxed in r²SCAN with the hybrid's change in the forces and stress added, as found in a supercell of 64 atoms.", "Its harmonic force constants come from moving each atom by ±0.02 Å, in r²SCAN in a supercell of 216 atoms. HSE06's and PBEsol's are those, plus the method's own difference from r²SCAN in 64 atoms. Each supercell has one k-point, away from Γ, and a cutoff of 420 eV. The host's Ge has its d shell in the PAW core.", "Its third- and fourth-order constants were fitted to the forces in small, randomly shaken supercells, in r²SCAN and in PBEsol. HSE06 has no fit of its own. It takes r²SCAN's, with the third order multiplied by 1.01, the ratio of the two methods' cubic forces in one shaken supercell.", "The conductivity is the lattice's alone, with three-phonon, four-phonon and natural isotope scattering, and is a mean over directions unless one is named. Relaxation times were summed over a mesh of 29,791 wavevectors, except in the three lowest branches, which our own script summed over 6,000 distinct ones that crowd towards Γ. There the three- and four-phonon rates are interpolated, with the three-phonon ones near Γ calculated on meshes two and four times as fine. For longer waves than were calculated, both are taken to fall as the square of the frequency. What the full solution of the Boltzmann equation adds to the relaxation times' result was taken from a mesh of 9,261 wavevectors, and the tunnelling between branches was added."], "known_error": "This method missed our pass mark against measurements at 300 K. For 11 impurities that give few free carriers, r²SCAN's added thermal resistivity is typically off by a factor of 1.6, either way, where the mark was 1.5. The worst three are off by 2.5 to 3, and the conductivity itself typically by 22%. Of 21 pairs of their samples that differ clearly, 15 are in the right order. A twelfth impurity gave no result. It's much worse for dopants that give free carriers. For five in Si, 3C-SiC and GaN, the measured added resistivity is typically four times r²SCAN's, and can be far more, probably because the carriers' own scattering is left out. So these values aren't those of a crystal with that many free carriers. The change in the force constants is cut off beyond the nearest atoms, in every method alike. Against r²SCAN's own forces for a frozen sound wave, on ten dopants, that put the bonds' part of the scattering off by about 10% in the middle of the acoustic band, and by a typical factor of 1.5 (2.7 at worst) at the lowest frequencies tested, either way. Against published calculations of 12 defects, r²SCAN's added resistivity is within 40% for nine. For three shallow dopants it's about two to four times smaller than theirs, which we haven't explained."}, "results": {"r²SCAN": {"mean_conductivity_at_300_K_without_free_carriers_W_per_m_K": {"pure": 57.9, "1e17 per cm³": 57.6, "1e18 per cm³": 55.4, "1e19 per cm³": 43.8, "1e20 per cm³": 20.5, "1e21 per cm³": 5.81}, "defects_per_cm3_that_lower_it_by": {"a tenth": 2.8e+18, "half": 4.4e+19}, "with_1e20_defects_per_cm3": {"fall_at_300_K_percent": 65, "added_thermal_resistivity_at_300_K_m_K_per_kW": 32, "conductivity_at_300_K_with_part_of_the_scattering_W_per_m_K": {"the change of mass alone": 50.1, "the change of the bonds alone": 19.8}, "other_conductivities_W_per_m_K": {"at 200 K": {"pure": 90.7, "with_defects": 25.8}, "at 400 K": {"pure": 42.4, "with_defects": 17.2}, "at 600 K": {"pure": 27.0, "with_defects": 13.3}, "with boundaries that limit free paths to 20 nm, at 300 K": {"pure": 8.64, "with_defects": 5.7}, "with boundaries that limit free paths to 100 nm, at 300 K": {"pure": 19.9, "with_defects": 9.22}, "with boundaries that limit free paths to 1000 nm, at 300 K": {"pure": 37.5, "with_defects": 12.7}}, "below_which_half_of_the_heat_is_carried_by_relaxation_times_at_300_K": {"frequency_THz": {"pure": 1.7}, "free_path_nm": {"pure": 270}}, "mean_scattering_rates_of_phonons_at_300_K_per_ns": {"0.5 THz": {"by_their_mass_alone": 0.0064, "in_the_pure_crystal": 0.72}, "1 THz": {"by_their_mass_alone": 0.11, "in_the_pure_crystal": 3.2}, "1.5 THz": {"by_their_mass_alone": 0.61, "in_the_pure_crystal": 8.7}, "2 THz": {"by_their_mass_alone": 3.6, "in_the_pure_crystal": 21}, "3 THz": {"by_their_mass_alone": 23}, "4 THz": {"by_their_mass_alone": 32, "in_the_pure_crystal": 55}}}, "lowest_resonance": {"frequency_THz": 1.1}, "the_guest's_neighbours": [{"to": "2 Ge", "distance_Å": 1.84, "stretching_constant_eV_per_Å2": 12.6}, {"to": "2 Ge", "distance_Å": 2.95, "stretching_constant_eV_per_Å2": 0.2}], "Ge's_neighbours_in_the_pure_crystal": [{"to": "4 Ge", "distance_Å": 2.46, "stretching_constant_eV_per_Å2": 6.8}], "principal_stiffnesses_against_moving_that_atom_alone_eV_per_Å2": {"O": [0.5, 3.8, 26.1], "Ge in the pure crystal": [11.7, 11.7, 11.7]}}, "HSE06": {"mean_conductivity_at_300_K_without_free_carriers_W_per_m_K": {"pure": 63.6, "1e17 per cm³": 63.4, "1e18 per cm³": 61.3, "1e19 per cm³": 49.4, "1e20 per cm³": 24.1, "1e21 per cm³": 6.96}, "defects_per_cm3_that_lower_it_by": {"a tenth": 3.3e+18, "half": 5.1e+19}, "with_1e20_defects_per_cm3": {"fall_at_300_K_percent": 62, "added_thermal_resistivity_at_300_K_m_K_per_kW": 26, "conductivity_at_300_K_with_part_of_the_scattering_W_per_m_K": {"the change of mass alone": 55.0, "the change of the bonds alone": 22.3}, "other_conductivities_W_per_m_K": {"at 200 K": {"pure": 99.6, "with_defects": 30.7}, "at 400 K": {"pure": 46.5, "with_defects": 20.1}, "at 600 K": {"pure": 29.7, "with_defects": 15.3}, "with boundaries that limit free paths to 20 nm, at 300 K": {"pure": 8.86, "with_defects": 5.76}, "with boundaries that limit free paths to 100 nm, at 300 K": {"pure": 20.7, "with_defects": 9.38}, "with boundaries that limit free paths to 1000 nm, at 300 K": {"pure": 39.8, "with_defects": 13.8}}, "below_which_half_of_the_heat_is_carried_by_relaxation_times_at_300_K": {"frequency_THz": {"pure": 1.7}, "free_path_nm": {"pure": 320}}, "mean_scattering_rates_of_phonons_at_300_K_per_ns": {"0.5 THz": {"by_their_mass_alone": 0.0062, "in_the_pure_crystal": 0.64}, "1 THz": {"by_their_mass_alone": 0.1, "in_the_pure_crystal": 2.8}, "1.5 THz": {"by_their_mass_alone": 0.57, "in_the_pure_crystal": 8.0}, "2 THz": {"by_their_mass_alone": 3.3, "in_the_pure_crystal": 18}, "3 THz": {"by_their_mass_alone": 23}, "4 THz": {"by_their_mass_alone": 40, "in_the_pure_crystal": 53}}}, "lowest_resonance": {"frequency_THz": 1.5}, "the_guest's_neighbours": [{"to": "2 Ge", "distance_Å": 1.84, "stretching_constant_eV_per_Å2": 12.1}, {"to": "1 Ge", "distance_Å": 2.91, "stretching_constant_eV_per_Å2": 0.1}, {"to": "1 Ge", "distance_Å": 2.98, "stretching_constant_eV_per_Å2": 0.2}], "Ge's_neighbours_in_the_pure_crystal": [{"to": "4 Ge", "distance_Å": 2.46, "stretching_constant_eV_per_Å2": 7.2}], "principal_stiffnesses_against_moving_that_atom_alone_eV_per_Å2": {"O": [0.7, 4.0, 25.9], "Ge in the pure crystal": [12.1, 12.1, 12.1]}}, "PBEsol": {"mean_conductivity_at_300_K_without_free_carriers_W_per_m_K": {"pure": 48.4, "1e17 per cm³": 48.2, "1e18 per cm³": 46.0, "1e19 per cm³": 35.2, "1e20 per cm³": 16.3, "1e21 per cm³": 4.54}, "defects_per_cm3_that_lower_it_by": {"a tenth": 2.3e+18, "half": 3.8e+19}, "with_1e20_defects_per_cm3": {"fall_at_300_K_percent": 66, "added_thermal_resistivity_at_300_K_m_K_per_kW": 41, "conductivity_at_300_K_with_part_of_the_scattering_W_per_m_K": {"the change of mass alone": 43.0, "the change of the bonds alone": 15.0}, "other_conductivities_W_per_m_K": {"at 200 K": {"pure": 77.1, "with_defects": 20.5}, "at 400 K": {"pure": 35.0, "with_defects": 13.7}, "at 600 K": {"pure": 21.8, "with_defects": 10.3}, "with boundaries that limit free paths to 20 nm, at 300 K": {"pure": 7.3, "with_defects": 4.7}, "with boundaries that limit free paths to 100 nm, at 300 K": {"pure": 16.0, "with_defects": 7.22}, "with boundaries that limit free paths to 1000 nm, at 300 K": {"pure": 30.3, "with_defects": 9.92}}, "below_which_half_of_the_heat_is_carried_by_relaxation_times_at_300_K": {"frequency_THz": {"pure": 1.4}, "free_path_nm": {"pure": 370}}, "mean_scattering_rates_of_phonons_at_300_K_per_ns": {"0.5 THz": {"by_their_mass_alone": 0.0083, "in_the_pure_crystal": 0.77}, "1 THz": {"by_their_mass_alone": 0.14, "in_the_pure_crystal": 3.5}, "1.5 THz": {"by_their_mass_alone": 0.93, "in_the_pure_crystal": 12}, "2 THz": {"by_their_mass_alone": 5.5, "in_the_pure_crystal": 34}, "3 THz": {"by_their_mass_alone": 28}, "4 THz": {"by_their_mass_alone": 7.0, "in_the_pure_crystal": 99}}}, "lowest_resonance": {"frequency_THz": 1.3}, "the_guest's_neighbours": [{"to": "2 Ge", "distance_Å": 1.88, "stretching_constant_eV_per_Å2": 9.7}, {"to": "1 Ge", "distance_Å": 2.72, "stretching_constant_eV_per_Å2": -0.4}, {"to": "1 Ge", "distance_Å": 2.97, "stretching_constant_eV_per_Å2": 0.2}], "Ge's_neighbours_in_the_pure_crystal": [{"to": "4 Ge", "distance_Å": 2.47, "stretching_constant_eV_per_Å2": 6.6}], "principal_stiffnesses_against_moving_that_atom_alone_eV_per_Å2": {"O": [0.6, 3.3, 20.3], "Ge in the pure crystal": [10.9, 10.9, 10.9]}}}, "structure": {"host": {"cell_in_Å": {"r²SCAN": {"a": 5.68}, "HSE06": {"a": 5.675}, "PBEsol": {"a": 5.701}}, "sites_in_r²SCAN": [["Ge", "8a", 0.125, 0.125, 0.125]], "origin_choice": 2, "starting_structure": "a measured one from the Crystallography Open Database"}, "the_guest's_place_in_r²SCAN_as_fractions_of_the_cell": [0.939, 0.125, 0.126], "nearby_atoms_in_r²SCAN_in_Å_from_the_guest_with_x_along_a_and_y_in_the_plane_of_a_and_b": [["O", 0.0, 0.0, 0.0], ["Ge", -0.54, 1.25, 1.24], ["Ge", -0.55, -1.24, -1.24], ["Ge", 2.42, -1.19, 1.19], ["Ge", 2.42, 1.2, -1.19], ["Ge", -1.84, -2.86, 0.05], ["Ge", -1.84, -0.05, 2.86], ["Ge", -1.84, 2.86, -0.05], ["Ge", -1.84, 0.05, -2.86], ["Ge", -3.27, -1.45, 1.45], ["Ge", -3.27, 1.45, -1.45], ["Ge", 1.06, 2.67, 2.67], ["Ge", 1.05, -2.67, -2.68], ["Ge", 1.13, 2.73, -2.73], ["Ge", 1.13, -2.73, 2.72]]}, "notes": {"on all the methods": ["These values are for this defect alone, spread at random, with no clusters or precipitates. The higher concentrations may be far more than the crystal can dissolve.", "A charged defect comes with free carriers or with other defects that balance its charge, and their own scattering is left out, as is any heat that carriers conduct. For a shallow dopant, the free carriers can scatter more than the dopant does.", "Scattering by the defect's spin, or by its hopping between equivalent distortions, is left out.", "In r²SCAN the guest has moved 1.1 Å off the site of the Ge that it replaces, so it isn't a plain substitution, and is more like an interstitial beside a vacancy.", "Spin–orbit coupling is left out.", "In r²SCAN, the added resistivity at 1e20 per cm³ changes by 2.6% without the finest mesh of wavevectors, by relaxation times, and by 0.55% if the second neighbours' own force constants come from the strain alone.", "In the small supercell, one k-point leaves a force of up to 0.20 eV/Å in r²SCAN on the structure that was relaxed with several. So the defect feels its periodic images strongly there, and the other methods' differences from r²SCAN are less sure.", "The pure crystal's band gap closes, or nearly so, at Γ in PBEsol. The supercells' k-points avoid Γ, and have a gap.", "The pure crystal's own force constants and scattering rates were calculated once beforehand, in 178 core-hours, which the runs below leave out.", "VASP prints its BRMIX warning once in a charged cell's first, rough run, since that starts from neutral atoms' density. That one is harmless."], "on r²SCAN": ["The guest is held so loosely that it would move by 0.45 Å (root mean square) along its softest direction at 300 K, against 0.08 Å in the pure crystal. Harmonic force constants describe that poorly, so these values are rough."], "on HSE06": ["The guest is held so loosely that it would move by 0.29 Å (root mean square) along its softest direction at 300 K, against 0.08 Å in the pure crystal. Harmonic force constants describe that poorly, so these values are rough."], "on PBEsol": ["The guest is held so loosely that it would move by 0.31 Å (root mean square) along its softest direction at 300 K, against 0.09 Å in the pure crystal. Harmonic force constants describe that poorly, so these values are rough.", "Force constants that should be equal differ from their mean by up to 0.34 eV/Å², or 3.1% of a host atom's stiffness, so they are rough.", "Its highest filled level lies only 0.14 eV below the lowest empty one of that spin. The force constants are sensitive to that gap, and phonons may also scatter by exciting the electrons, which is left out.", "Left free, it lost some of the symmetry of r²SCAN's structure in the small supercell, but gained only 2 meV by that. The single k-point lacks that symmetry too and is the likely cause, so it was relaxed again with the symmetry held, and that is the structure used."]}, "run_times": ["r²SCAN relaxation in VASP, 3 runs (64 to 216 atoms): 1,530 to 3,004 s each on 32 vCPUs (AMD EPYC, Intel Xeon).", "r²SCAN relaxation in VASP (64 atoms): 190 s on 16 vCPUs (AMD EPYC).", "r²SCAN force constants in VASP, 5 runs (64 atoms): 610 to 2,750 s each on 16 vCPUs (AMD EPYC, Intel Xeon).", "the change in the force constants, and the supercell's stability, 7 runs: 1 to 2 s each on 4 vCPUs (AMD EPYC, Intel Xeon).", "r²SCAN force constants in VASP, 7 runs (216 atoms): 2,002 to 7,755 s each on 32 vCPUs (AMD EPYC, Intel Xeon).", "the T-matrix, and the Boltzmann equation in phono3py, 3 runs: 276 to 441 s each on 16 vCPUs (AMD EPYC, Intel Xeon).", "the scattering's phase shifts, for any resonances, 3 runs: 91 to 106 s each on 16 vCPUs (AMD EPYC).", "HSE06 relaxation in VASP (64 atoms): 872 s on 16 vCPUs (AMD EPYC).", "HSE06 single point, with the orbitals' phases, in VASP (64 atoms): 452 s on 16 vCPUs (Intel Xeon).", "HSE06 force constants in VASP, 11 runs (64 atoms): 1,243 to 2,107 s each on 16 vCPUs (AMD EPYC, Intel Xeon).", "PBEsol relaxation in VASP, 2 runs (64 atoms): 354 to 468 s each on 16 vCPUs (AMD EPYC, Intel Xeon).", "PBEsol force constants in VASP, 2 runs (64 atoms): 522 to 1,095 s each on 16 vCPUs (AMD EPYC, Intel Xeon)."]}